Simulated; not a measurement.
{"formula": "YSc2", "space_group": "Cm", "property": "Bader charges", "method": {"name": "r²SCAN, with Bader's analysis of the density", "program": "our DFT code", "known_error": "In our tests on over 100 crystals, our DFT code's and VASP's mean charges of an element differed by 0.01 e in the median, and by about 0.3 e at most, in perchlorates, where our DFT code's match a calculation with all the electrons."}, "notes": ["Sites are numbered by element in the order of the structure's list, and are given only where an element's atoms differ by 0.05 e or more.", "A Bader charge is not an oxidation state: in a salt it's usually smaller, and in an alloy it also counts how the atoms share the space.", "Our own script averages the atoms' charges, and gives any maximum of the density on a bond between two like atoms of a non-metal or metalloid to those atoms.", "Electrons between the atoms, as in an electride, count as an atom's unless the density has a maximum there.", "The remaining notes are on the crystal's structure and ground state.", "r²SCAN can give a metal moments that are too large, or that the real one lacks, and can choose the wrong order."], "caution": "Some of these results are doubtful; see the notes after them.", "values": {"mean_charges_e": {"Y": 0.2, "Sc": null}, "charges_of_unlike_sites_e": {"Y1": 0.32, "Y2": 0.09}, "mean_basin_volumes_Å3": {"Y": 28.5, "Sc": 26.3}, "electrons_outside_the_atoms_per_formula_unit": null}, "structure": {"cell": {"a": 12.521, "b": 3.418, "c": 8.074, "beta": 104.95}, "sites": [["Y", "2a", 0, 0, 0], ["Y", "2a", 0.3278, 0, 0.656], ["Sc", "2a", 0.0538, 0, 0.5966], ["Sc", "2a", 0.3813, 0, 0.2725], ["Sc", "2a", 0.6625, 0, 0.3249], ["Sc", "2a", 0.7198, 0, 0.941]], "relaxed_in": "r²SCAN", "starting_structure": "a calculated one from the Alexandria database"}, "ground_state": {"method": "r²SCAN", "program": "our DFT code", "energy_above_hull_meV_per_atom": 49, "magnetic_order": "ferromagnetic", "kind_of_order_is_decided_in_this_method": false}, "notes_on_the_results": {"notes": ["The density has maxima away from the nuclei, whose 0.26 electrons per formula unit belong to no atom.", "Some are so faint that a small change of the density could remove them. Sc has +0.03 e with them and about −0.08 without, so its charge is not settled.", "The basins leave out 3% of the cell, where the density is under 0.001 electrons per bohr³ or belongs to no atom.", "The remaining notes are on the crystal's structure and ground state.", "Another structure of this formula, one from Alexandria in space group C2/m, lies 11 meV per atom below the crystal.", "The magnetic order is undecided, since the lowest states are too close to rank with confidence."]}, "run_times": {"this_property": ["Our DFT code, r²SCAN single point with Bader charges (6 atoms, 540 k-points, spin-polarised): 73 s on 16 vCPUs (Intel Xeon)."]}}